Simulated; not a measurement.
{"title": "SiH₂Cl₂(g) → SiH₂Cl* + Cl*, at an adatom and the nearest rest atom (bare Ga and bare N) on GaN(000-1)-2×2 with Ga adatoms", "sort": "dissociative adsorption", "process": "epitaxy on GaN from the vapour, or its doping, pretreatment or contamination", "equation": "SiH₂Cl₂(g) → SiH₂Cl* + Cl*", "surface": "GaN(000-1)-2×2 with Ga adatoms: the face that ends in N, with one adatom over a hollow and one rest atom in each 2×2 unit. It is clean. The site is an adatom and the nearest rest atom (Ga and N), which are bare. In the equation, * marks a group on the surface.", "molecules": ["dichlorosilane"], "series": [{"series": "dissociative adsorption, as the reaction changes (crystal: GaN; face: (000-1)-2×2 with metal adatoms; cover of the other sites: none; at an adatom and the nearest rest atom (bare Ga and bare N))", "what_changes": "the reaction", "here": "SiH₂Cl₂(g) → SiH₂Cl* + Cl*"}, {"series": "dissociative adsorption, as the face changes (reaction: SiH₂Cl₂(g) → SiH₂Cl* + Cl*; crystal: GaN; cover of the other sites: none)", "what_changes": "the face", "here": "(000-1)-2×2 with metal adatoms, at an adatom and the nearest rest atom (bare Ga and bare N)"}, {"series": "dissociative adsorption, as the crystal changes (reaction: SiH₂Cl₂(g) → SiH₂Cl* + Cl*; face: (000-1)-2×2 with metal adatoms; cover of the other sites: none; site: an adatom and the nearest rest atom)", "what_changes": "the crystal", "here": "GaN, at an adatom and the nearest rest atom (bare Ga and bare N)"}], "method": {"slab": "The slab has 8 atomic layers, and was built at the bulk's r²SCAN+rVV10 lattice constants. Its lowest two layers are held, as is the underside's ending of H on three dangling bonds in four and NH₃ on the fourth. The top's reconstruction and cover were chosen, and weren't tested against others. For this record DFT relaxed all but the 45 held atoms of the slab's 120 (Ga₅₁N₅₁H₁₈), in a periodic cell of 11.01 by 11.01 Å at 120° (1.05 nm²) that is 30 Å high.", "dft": "Plane-wave PAW DFT in our DFT code, with a cutoff of 510 eV (around which the plane waves fade out), a 2×2 mesh of k-points shifted from Γ by 0.5 and 0.5 of a step, Gaussian smearing of 0.02 eV and a dipole correction. Each gas is one molecule in a box, at the same cutoff. Structures were converged on r²SCAN+rVV10's own forces, to 0.03 eV/Å unless a doubt says otherwise, by our optimiser, in which a learned potential only chooses the next point. Each energy is then a single point with a search for lower electronic states, magnetic ones included. The values in HSE06-D3(BJ), rev-vdW-DF2 and RPBE are such single points on r²SCAN+rVV10's structures, and not those methods' own minima or saddles. RPBE has no dispersion term, so can put a state that dispersion binds, as it does a large adsorbed molecule, far too high. The values on a finer k-mesh are single points on the same structures. VASP 6.6.1 repeated r²SCAN+rVV10's single points, with its own PAW datasets and a cutoff of 600 eV.", "search": "Paths were searched with the potential PET-MAD (PET-MAD-S 1.6, learned from r²SCAN without spin), with D3(BJ) added. From 2 choices of reacting atoms it relaxed 80 poses with the bonds half made, tried to climb from 16 of them to saddles, and drove the bonds from 10 other starts, and found 13 paths, repeats included. The choices were of these sorts: SiH₂Cl goes to the Ga adatom and Cl to the N rest atom; SiH₂Cl goes to the N rest atom and Cl to the Ga adatom. One of the lowest paths was then tried in DFT. A lower path, or another reaction altogether, may exist. Any barrier between the gas and the path's start wasn't searched for in DFT.", "zero_point_terms": "They are harmonic, from the vibrations of 13 atoms at and around the reacting bonds, with all the others held. Each is for r²SCAN+rVV10's own states, and needn't suit a method whose value is between others."}, "known_errors": ["This sort of step missed our check against measurements. Against 3 measured activation energies of hydrides' and HCl's sticking on Si(001) and Ge(001), with zero-point terms added and the lowest of our mechanisms for each, r²SCAN+rVV10 was off by 0.33 eV on average (98% of their mean size), and too low in each. On the same structures the error was 0.26 eV (77%) in HSE06-D3(BJ), 0.21 eV (62%) in rev-vdW-DF2, 0.19 eV (57%) in RPBE. An apparent activation energy of sticking is only a rough measure of the saddle's energy from the gas.", "In 94 random steps of this kind, a second search with two to four times the tries found a path more than 0.1 eV lower, or one with no barrier, in 6, where barriers averaged 1.0 eV. Six slower ones hadn't ended, and neither search can find a mechanism that wasn't among its routes.", "On our structures, mostly of non-metals, VASP's single points repeated 133 of r²SCAN+rVV10's barriers to 0.008 eV on average (1% of their mean size), and 159 reaction energies to 0.012 eV (1%). A finer k-mesh moved such values by under 0.01 eV on average (under 1%), and by 0.17 eV at most.", "Energies are electronic ones, extrapolated to no smearing, with no zero-point, thermal or entropy terms and no spin–orbit coupling. They hold for this slab and coverage, and the slab's size wasn't varied for this case."], "reacting_bonds": {"site_and_mechanism": "SiH₂Cl goes to the N rest atom and Cl to the Ga adatom", "bonds_to_form": ["Si121–N4", "Cl122–Ga119"], "bonds_to_break": ["Si121–Cl122"]}, "outcome": "No barrier was found along this path. DFT followed it downhill to the reacted state. It starts 0.25 eV below the reactants apart, with the gas's nearest atom 3.6 Å from one of the surface's. The gas can also stay whole, as the adsorbed complex, and the barrier from that is unknown.", "values": [{"quantity": "barrier from the path's start to its end", "definition": "No saddle was found, in r²SCAN+rVV10. The other methods didn't test that.", "eV": {"r²SCAN+rVV10": 0.0}}, {"quantity": "adsorption energy", "definition": "The energy of the adsorbed complex less that of the reactants apart. It's negative where the gas binds, before it reacts. Only places near the reacting sites were searched.", "eV": {"r²SCAN+rVV10": -0.82, "HSE06-D3(BJ)": -1.06, "rev-vdW-DF2": -0.65, "RPBE": 0.02, "r²SCAN+rVV10 on a finer k-mesh": -0.82, "r²SCAN+rVV10 in VASP": -0.83}, "agreement": "The slab's 3 methods with dispersion agree on the sign, and span 0.41 eV, or 50% of r²SCAN+rVV10's value.", "zero_point_term_to_add_eV": {"r²SCAN+rVV10": 0.02}}, {"quantity": "reaction energy", "definition": "The energy of the path's end less that of the reactants apart. It's negative where the step releases energy. The product is the minimum in which this path ends, and may not be the lowest.", "eV": {"r²SCAN+rVV10": -3.59, "HSE06-D3(BJ)": -3.99, "rev-vdW-DF2": -3.24, "RPBE": -2.37, "r²SCAN+rVV10 on a finer k-mesh": -3.59, "r²SCAN+rVV10 in VASP": -3.59}, "agreement": "The slab's 3 methods with dispersion agree on the sign, and span 0.75 eV, or 21% of r²SCAN+rVV10's value. RPBE, without dispersion, has the same sign as r²SCAN+rVV10.", "zero_point_term_to_add_eV": {"r²SCAN+rVV10": 0.05}}, {"quantity": "reaction energy to the lowest product found", "definition": "The same equation's energy, to the lowest product of a separate search over sites and conformers, which a learned potential proposed and DFT relaxed. No path to that product was calculated. This case's series take this value. Its route or site, before it relaxed: SiH₂Cl goes to the N rest atom and Cl to the Ga adatom. In it N4 is bonded to Si121, Ga16, Ga13 and Ga18; Ga119 is bonded to N10, N8, N5 and Cl122; Si121 is bonded to H125, H124, N4 and Cl123; Cl122 is bonded to Ga119. It's also held by Ga118–Cl123.", "eV": {"r²SCAN+rVV10": -3.72, "HSE06-D3(BJ)": -4.17, "rev-vdW-DF2": -3.32, "RPBE": -2.5, "r²SCAN+rVV10 on a finer k-mesh": -3.72, "r²SCAN+rVV10 in VASP": -3.72}, "agreement": "The slab's 3 methods with dispersion agree on the sign, and span 0.85 eV, or 23% of r²SCAN+rVV10's value. RPBE, without dispersion, has the same sign as r²SCAN+rVV10."}], "states": {"about": "All of these are r²SCAN+rVV10's, unless a key names another method. An atom's number is its place in the cell, and a bonded neighbour is any atom within about 1.3 times the sum of the covalent radii, which at a saddle can be a mere contact. Energies count from the surface before the step, with any arriving gas far away. Stiff vibrations are the harmonic ones above 1300 cm⁻¹, of the atoms around the reacting bonds alone. A slab's gap and edges are those of the whole thin slab at its k-points, surface states and underside included, so they aren't the material's own. Those points omit Γ, so they can overstate even the slab's gap, and serve only to compare states. Where a molecule has no bound empty level, its LUMO is a state of its box. The dipole is the whole cell's, and is positive where its positive end is on top.", "in_order": [{"state": "the surface before the step", "is": "a minimum", "bonded_neighbours_Å": {"N4": "Ga16 1.85, Ga13 1.85, Ga18 1.85", "Ga119": "N5 1.95, N8 1.95, N10 1.95"}, "bader_charges_e": {"N4": -1.61, "Ga119": 1.39}, "gap_eV": {"r²SCAN+rVV10": 1.22, "HSE06-D3(BJ)": 1.92}, "band_edges_from_the_vacuum_eV": {"r²SCAN+rVV10": {"highest_filled": -5.01, "lowest_empty": -3.78}, "HSE06-D3(BJ)": {"highest_filled": -5.23, "lowest_empty": -3.3}}, "dipole_e_Å": -0.21}, {"state": "the arriving gas", "is": "a molecule of SiH₂Cl₂", "lengths_Å": {"Si121–Cl122": 2.04}, "stiff_vibrations_per_cm": [2268, 2280], "bonded_neighbours_Å": {"Si121": "H124 1.47, H125 1.47, Cl122 2.04, Cl123 2.04", "Cl122": "Si121 2.04"}, "bader_charges_e": {"Si121": 2.91, "Cl122": -0.78}, "homo_lumo_gap_eV": {"r²SCAN+rVV10": 7.38, "HSE06-D3(BJ)": 8.03}}, {"state": "the adsorbed complex", "is": "a minimum off the path, the lowest that was found with the gas whole, which may lie at another site", "energy_eV": -0.82, "lengths_Å": {"Si121–Cl122": 2.17, "Cl122–Ga119": 2.42, "Si121–Ga119": 3.28}, "stiff_vibrations_per_cm": [2188, 2307], "bonded_neighbours_Å": {"Ga119": "N10 1.95, N5 1.95, N8 1.99, Cl122 2.42", "Si121": "H125 1.47, H124 1.47, Cl123 2.05, Cl122 2.17", "Cl122": "Si121 2.17, Ga119 2.42"}, "bader_charges_e": {"Ga119": 1.57, "Si121": 2.8, "Cl122": -0.7, "sum over the atoms from the gas": 0.03}, "gap_eV": {"r²SCAN+rVV10": 1.21, "HSE06-D3(BJ)": 1.93}, "dipole_e_Å": -0.18}, {"state": "the path's start", "is": "no minimum, but the point from which DFT's free relaxation began, as the potential's search placed it", "energy_eV": -0.25, "lengths_Å": {"Si121–N4": 4.52, "Cl122–Ga119": 3.75, "Si121–Cl122": 2.05}}, {"state": "the path's end", "is": "a minimum", "energy_eV": -3.59, "lengths_Å": {"Si121–N4": 1.75, "Cl122–Ga119": 2.13, "Si121–Cl122": 3.87}, "stiff_vibrations_per_cm": [2271, 2286], "bonded_neighbours_Å": {"N4": "Si121 1.75, Ga16 1.95, Ga13 1.95, Ga18 2.00", "Ga119": "N10 2.00, N5 2.07, N8 2.07, Cl122 2.13", "Si121": "H124 1.47, H125 1.47, N4 1.75, Cl123 2.08", "Cl122": "Ga119 2.13"}, "bader_charges_e": {"N4": -1.93, "Ga119": 1.64, "Si121": 2.93, "Cl122": -0.59, "sum over the atoms from the gas": 0.17}, "gap_eV": {"r²SCAN+rVV10": 1.12, "HSE06-D3(BJ)": 1.88}, "dipole_e_Å": -0.77}]}, "structures": {"about": "Positions in Å of the reacting groups and the atoms that hold them, with the vacuum along +z. The slab is periodic in its plane, so two bonded atoms may be printed a cell apart. The minima and saddles are r²SCAN+rVV10's.", "the path's start": "N4 4.59 1.58 16.66; N5 1.90 3.28 16.73; N8 4.47 4.76 16.73; N10 1.90 6.24 16.73; Ga13 3.73 0.10 15.96; Ga16 6.30 1.58 15.96; Ga18 3.73 3.07 15.96; Ga119 2.76 4.75 17.67; Si121 4.41 1.60 21.17; Cl122 3.45 3.41 21.10; Cl123 4.51 0.99 23.12; H124 3.62 0.62 20.41; H125 5.78 1.78 20.67", "the path's end": "N4 4.58 1.59 16.70; N5 1.91 3.30 16.74; N8 4.45 4.76 16.75; N10 1.90 6.24 16.73; Ga13 3.69 0.04 15.93; Ga16 6.37 1.59 15.93; Ga18 3.66 3.19 15.93; Ga119 2.72 4.82 17.88; Si121 4.49 1.74 18.44; Cl122 2.73 4.80 20.01; Cl123 5.31 0.12 19.45; H124 3.09 1.79 18.88; H125 5.27 2.91 18.89"}, "run_times": ["relaxations with the learned potential PET-MAD and D3(BJ) (120 atoms): 26 s on 8 vCPUs (Intel Xeon).", "search for the step's paths with the learned potential PET-MAD and D3(BJ) (125 atoms): 1,941 s on 16 vCPUs (AMD EPYC).", "r²SCAN+rVV10 relaxation in our DFT code, with the learned potential PET-MAD choosing the steps, 6 runs (120 to 125 atoms): 108 to 328 s each on 16 vCPUs (AMD EPYC, Intel Xeon).", "r²SCAN+rVV10 single point in our DFT code, with a search for lower electronic states, 8 runs (120 to 125 atoms): 174 to 279 s each on 16 vCPUs (AMD EPYC, AMD EPYC 9755, Intel Xeon, Intel Xeon 6975P-C).", "r²SCAN+rVV10 relaxation of a molecule in our DFT code, with the learned potential PET-MAD choosing the steps (5 atoms): 17 s on 8 vCPUs (AMD EPYC).", "r²SCAN+rVV10 single point of a molecule in our DFT code, with a search for lower electronic states, 2 runs (5 atoms): 21 to 22 s each on 8 vCPUs (AMD EPYC).", "r²SCAN+rVV10 search for saddles and their ends in our DFT code, with the learned potential PET-MAD choosing the steps (125 atoms): 292 s on 16 vCPUs (AMD EPYC).", "search for the lowest product with the learned potential PET-MAD and D3(BJ) (125 atoms): 253 s on 16 vCPUs (Intel Xeon).", "rev-vdW-DF2 single point in our DFT code, with a search for lower electronic states, 2 runs (120 to 125 atoms): 130 to 134 s each on 16 vCPUs (AMD EPYC).", "RPBE single point in our DFT code, with a search for lower electronic states, 2 runs (120 to 125 atoms): 92 to 190 s each on 16 vCPUs (AMD EPYC, Intel Xeon).", "HSE06-D3(BJ) single point in our DFT code, with a search for lower electronic states, 2 runs (120 to 125 atoms): 26 to 27 s each on one H100.", "r²SCAN+rVV10 single point in our DFT code, with a search for lower electronic states, 2 runs (120 to 125 atoms): 402 to 529 s each on 32 vCPUs (AMD EPYC, Intel Xeon).", "rev-vdW-DF2 single point of a molecule in our DFT code, with a search for lower electronic states (5 atoms): 11 s on 8 vCPUs (AMD EPYC).", "RPBE single point of a molecule in our DFT code, with a search for lower electronic states (5 atoms): 7 s on 8 vCPUs (AMD EPYC).", "HSE06-D3(BJ) single point of a molecule in our DFT code, with a search for lower electronic states (5 atoms): 16 s on 8 vCPUs (AMD EPYC).", "rev-vdW-DF2 single points on 2 structures in our DFT code, with a search for lower electronic states (125 atoms): 368 s on 16 vCPUs (Intel Xeon).", "RPBE single points on 2 structures in our DFT code, with a search for lower electronic states (125 atoms): 409 s on 16 vCPUs (Intel Xeon).", "HSE06-D3(BJ) single points on 2 structures in our DFT code, with a search for lower electronic states (125 atoms): 45 s on one H100.", "r²SCAN+rVV10 single points on 2 structures in our DFT code, with a search for lower electronic states (125 atoms): 466 s on 32 vCPUs (AMD EPYC).", "r²SCAN+rVV10 force constants by finite differences in our DFT code, 3 runs (120 to 125 atoms): 533 to 2,817 s each on 16 vCPUs (AMD EPYC, Intel Xeon).", "r²SCAN+rVV10 force constants by finite differences in our DFT code (5 atoms): 58 s on 8 vCPUs (AMD EPYC)."]}